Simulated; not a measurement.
{"formula": "Mg7(HAsO4)4(AsO4)2", "space_group": "P-1", "property": "effective masses", "method": {"name": "r²SCAN without spin–orbit coupling or phonons, as the bare bands' conductivity masses, averaged over each edge's carriers at 300 K", "program": "The DFT code and BoltzTraP2 26.3.1", "known_error": "We have no test on bands as narrow as its holes', whose masses depend strongly on the functional, and whose real carriers often hop as small polarons, while in our tests the electrons' masses of 12 semiconductors were 8% off HSE06's."}, "notes": ["A carrier's mass is the harmonic mean over directions.", "The distance to the next band is the least at one k-point, among the states within 0.1 eV of the edge.", "Values are capped at 50 mₑ. A heavier mass is only rough, and the interpolation's noise can make it far too light.", "Coordinates of k are in the reciprocal axes of the conventional cell.", "The remaining notes are on the crystal's structure and ground state.", "The gap in r²SCAN is typically 20 to 30% too narrow, by our tests."], "structure": {"cell": {"a": 6.654, "b": 8.034, "c": 9.745, "alpha": 104.77, "beta": 107.96, "gamma": 101.11}, "sites": [["Mg", "1a", 0, 0, 0], ["Mg", "2i", 0.0557, 0.7096, 0.5146], ["Mg", "2i", 0.2758, 0.8059, 0.2865], ["Mg", "2i", 0.3822, 0.4598, 0.1104], ["H", "2i", 0.174, 0.8759, 0.8033], ["H", "2i", 0.3592, 0.4148, 0.5677], ["As", "2i", 0.0912, 0.5803, 0.8292], ["As", "2i", 0.2292, 0.1544, 0.7802], ["As", "2i", 0.4076, 0.2318, 0.3709], ["O", "2i", 0.0075, 0.185, 0.6604], ["O", "2i", 0.0595, 0.5431, 0.6448], ["O", "2i", 0.1161, 0.8001, 0.9082], ["O", "2i", 0.1323, 0.5465, 0.1591], ["O", "2i", 0.1975, 0.9247, 0.7176], ["O", "2i", 0.2202, 0.192, 0.9566], ["O", "2i", 0.2516, 0.0352, 0.233], ["O", "2i", 0.2586, 0.2988, 0.4833], ["O", "2i", 0.3193, 0.5286, 0.916], ["O", "2i", 0.3689, 0.7889, 0.5027], ["O", "2i", 0.4673, 0.2517, 0.77], ["O", "2i", 0.4723, 0.3976, 0.305]], "relaxed_in": "r²SCAN", "starting_structure": "a measured one from the Crystallography Open Database"}, "values": {"electron_mass_mₑ": 0.46, "electron_masses_by_direction_mₑ": {"at 18° from the normal to the bc plane": 0.44, "at 19° from [01−1]": 0.46, "at 8° from [1−1−1]": 0.48}, "electron_density_of_states_mass_mₑ": 0.45, "effective_density_of_conduction_states_at_300_K_per_cm3": 7.6e+18, "conduction_bottom_at": "Γ", "distance_to_the_next_conduction_band_eV": 1.68, "hole_mass_mₑ": 4.5, "hole_masses_by_direction_mₑ": {"at 21° from [101]": 2.2, "along [10−1]": 4.6, "normal to the ac plane": "over 50"}, "hole_density_of_states_mass_mₑ": 6.4, "effective_density_of_valence_states_at_300_K_per_cm3": 4.1e+20, "valence_top_at": "zone-boundary point k = (0.5, 0, −0.5)", "distance_to_the_next_valence_band_eV": 0.08}, "ground_state": {"method": "r²SCAN", "program": "dft", "energy_above_hull_meV_per_atom": 0, "magnetic_order": "none"}, "notes_on_the_results": {"notes": ["Holes, whose edge lies at the zone-boundary point k = (0.5, 0, −0.5): 2.25 mₑ at 21° from [101], 4.64 along [10−1] and 430 normal to the ac plane, with a harmonic mean of 4.53. Their density-of-states mass, with all bands and valleys, is 6.40 mₑ. At the edge's own wavevector, the next band lies 0.19 eV lower. Among the states within 0.1 eV of the edge, that vertical distance falls to about 0.08 eV."]}, "run_times": {"this_property": ["r²SCAN single point with band energies, 5 runs (41 atoms, 36 k-points): from 29 s (bands at 62 k-points) to 65 s (bands at 320 k-points) on 16 vCPUs (AMD EPYC), summing to 3.8 min.", "BoltzTraP2, band interpolation and Boltzmann transport (41 atoms, 7 bands, 566 irreducible k-points): 6 s on 4 vCPUs (AMD EPYC).", "Together these used 62 vCPU-minutes."]}}